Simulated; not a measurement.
{"formula": "Mg2CdS3", "space_group": "Fdd2", "property": "infrared spectrum", "method": {"name": "r²SCAN, from the harmonic vibrations at Γ and the Born charges", "program": "dft", "known_error": "In our tests of r²SCAN on 200 measured infrared and Raman lines of 41 crystals, half of the frequencies were within 1.6% and nine in ten within 7%, soft ones worst, but no intensity was compared with a measurement."}, "notes": ["By symmetry, the optical modes are 17A2, seen in Raman spectra alone; and 16A1 + 18B1 + 18B2, seen in both Raman and infrared spectra.", "Only a few kinds of bond are examined in naming a mode's motion, so it may also stretch others.", "The lines are at their harmonic, transverse frequencies. Stability away from Γ wasn't calculated. Intensities are areas, averaged over directions and for a mole of the formula as it's written. A relative one has the largest as 100, and is null where symmetry forbids the line. Brackets give the direction of the field that is absorbed. Only the main shares of the kinetic energy are given.", "The remaining notes are on the crystal's structure and ground state.", "The gap in r²SCAN is typically 20 to 30% too narrow, by our tests."], "structure": {"cell": {"a": 8.102, "b": 24.308, "c": 11.464}, "sites": [["Mg", "8a", 0, 0, 0], ["Mg", "8a", 0, 0, 0.4994], ["Mg", "16b", 0.0008, 0.166, 0.4989], ["Cd", "16b", 0.0007, 0.3319, 0.4992], ["S", "16b", 0.0003, 0.2464, 0.3703], ["S", "16b", 0.0077, 0.0814, 0.8751], ["S", "16b", 0.0073, 0.4171, 0.8775]], "relaxed_in": "r²SCAN", "starting_structure": "a calculated one from the Alexandria database"}, "values": {"infrared_active_lines": 52, "strongest_line_cm-1": 347, "its_intensity_km_per_mol": 321, "total_intensity_km_per_mol": 2065, "highest_polar_longitudinal_frequency_cm-1": 407, "lines": [{"frequency_cm-1": 43, "symmetry": "A1 (∥ c)", "relative_intensity": 0, "raman_active": true, "kinetic_energy": "Cd 69%, S 24%"}, {"frequency_cm-1": 50, "symmetry": "B2 (∥ b)", "relative_intensity": 0, "raman_active": true, "kinetic_energy": "Cd 55%, S 30%, Mg 15%"}, {"frequency_cm-1": 56, "symmetry": "B1 (∥ a)", "relative_intensity": 0, "raman_active": true, "kinetic_energy": "Cd 82%, S 15%"}, {"frequency_cm-1": 59, "symmetry": "A2", "relative_intensity": null, "raman_active": true, "kinetic_energy": "Cd 79%, S 17%"}, {"frequency_cm-1": 66, "symmetry": "B2 (∥ b)", "relative_intensity": 0, "raman_active": true, "kinetic_energy": "Cd 62%, S 25%"}, {"frequency_cm-1": 68, "symmetry": "A2", "relative_intensity": null, "raman_active": true, "kinetic_energy": "Cd 79%, S 16%"}, {"frequency_cm-1": 71, "symmetry": "B1 (∥ a)", "relative_intensity": 0, "raman_active": true, "kinetic_energy": "Cd 79%, S 16%"}, {"frequency_cm-1": 72, "symmetry": "A1 (∥ c)", "relative_intensity": 0, "raman_active": true, "kinetic_energy": "Cd 75%, S 18%"}, {"frequency_cm-1": 79, "symmetry": "A2", "relative_intensity": null, "raman_active": true, "kinetic_energy": "Cd 73%, S 18%"}, {"frequency_cm-1": 83, "symmetry": "A1 (∥ c)", "relative_intensity": 0, "raman_active": true, "kinetic_energy": "S 38%, Cd 31%, Mg 31%"}, {"frequency_cm-1": 89, "symmetry": "B1 (∥ a)", "relative_intensity": 0, "raman_active": true, "kinetic_energy": "S 40%, Mg 32%, Cd 29%"}, {"frequency_cm-1": 91, "symmetry": "B2 (∥ b)", "relative_intensity": 0, "raman_active": true, "kinetic_energy": "S 37%, Cd 34%, Mg 29%"}, {"frequency_cm-1": 100, "symmetry": "B2 (∥ b)", "relative_intensity": 1, "raman_active": true, "kinetic_energy": "S 38%, Cd 31%, Mg 31%"}, {"frequency_cm-1": 104, "symmetry": "B1 (∥ a)", "relative_intensity": 0, "raman_active": true, "kinetic_energy": "S 52%, Mg 45%"}, {"frequency_cm-1": 105, "symmetry": "A2", "relative_intensity": null, "raman_active": true, "kinetic_energy": "S 51%, Mg 46%"}, {"frequency_cm-1": 113, "symmetry": "A1 (∥ c)", "relative_intensity": 2, "raman_active": true, "kinetic_energy": "S 40%, Mg 39%, Cd 21%"}, {"frequency_cm-1": 123, "symmetry": "A2", "relative_intensity": null, "raman_active": true, "kinetic_energy": "S 46%, Mg 46%"}, {"frequency_cm-1": 124, "symmetry": "B1 (∥ a)", "relative_intensity": 0, "raman_active": true, "kinetic_energy": "S 52%, Mg 47%"}, {"frequency_cm-1": 136, "symmetry": "B2 (∥ b)", "relative_intensity": 0, "raman_active": true, "kinetic_energy": "S 46%, Mg 43%"}, {"frequency_cm-1": 145, "symmetry": "B1 (∥ a)", "relative_intensity": 1, "raman_active": true, "kinetic_energy": "S 49%, Mg 44%"}, {"frequency_cm-1": 153, "symmetry": "A2", "relative_intensity": null, "raman_active": true, "kinetic_energy": "S 53%, Mg 42%"}, {"frequency_cm-1": 154, "symmetry": "A1 (∥ c)", "relative_intensity": 0, "raman_active": true, "kinetic_energy": "Mg 48%, S 47%"}, {"frequency_cm-1": 155, "symmetry": "B2 (∥ b)", "relative_intensity": 0, "raman_active": true, "kinetic_energy": "S 49%, Mg 43%"}, {"frequency_cm-1": 163, "symmetry": "B1 (∥ a)", "relative_intensity": 0, "raman_active": true, "kinetic_energy": "S 58%, Mg 39%"}, {"frequency_cm-1": 197, "symmetry": "B2 (∥ b)", "relative_intensity": 6, "raman_active": true, "kinetic_energy": "S 44%, Mg 30%, Cd 25%"}, {"frequency_cm-1": 208, "symmetry": "A1 (∥ c)", "relative_intensity": 0, "raman_active": true, "kinetic_energy": "S 52%, Cd 25%, Mg 23%", "motion": "stretches Cd–S"}, {"frequency_cm-1": 213, "symmetry": "B1 (∥ a)", "relative_intensity": 12, "raman_active": true, "kinetic_energy": "S 52%, Mg 26%, Cd 23%", "motion": "stretches Cd–S"}, {"frequency_cm-1": 218, "symmetry": "A2", "relative_intensity": null, "raman_active": true, "kinetic_energy": "S 52%, Mg 29%, Cd 19%"}, {"frequency_cm-1": 233, "symmetry": "A1 (∥ c)", "relative_intensity": 8, "raman_active": true, "kinetic_energy": "S 56%, Mg 30%", "motion": "stretches Cd–S"}, {"frequency_cm-1": 241, "symmetry": "B2 (∥ b)", "relative_intensity": 2, "raman_active": true, "kinetic_energy": "S 63%, Mg 24%", "motion": "stretches Cd–S"}, {"frequency_cm-1": 243, "symmetry": "B1 (∥ a)", "relative_intensity": 6, "raman_active": true, "kinetic_energy": "S 68%, Mg 19%", "motion": "stretches Cd–S"}, {"frequency_cm-1": 251, "symmetry": "B2 (∥ b)", "relative_intensity": 23, "raman_active": true, "kinetic_energy": "S 71%, Mg 19%", "motion": "stretches Cd–S"}, {"frequency_cm-1": 251, "symmetry": "A2", "relative_intensity": null, "raman_active": true, "kinetic_energy": "S 69%, Cd 16%", "motion": "stretches Cd–S"}, {"frequency_cm-1": 259, "symmetry": "B1 (∥ a)", "relative_intensity": 17, "raman_active": true, "kinetic_energy": "S 81%", "motion": "stretches Cd–S"}, {"frequency_cm-1": 265, "symmetry": "A1 (∥ c)", "relative_intensity": 36, "raman_active": true, "kinetic_energy": "S 82%", "motion": "stretches Cd–S"}, {"frequency_cm-1": 266, "symmetry": "A2", "relative_intensity": null, "raman_active": true, "kinetic_energy": "S 83%", "motion": "stretches Cd–S"}, {"frequency_cm-1": 270, "symmetry": "B2 (∥ b)", "relative_intensity": 7, "raman_active": true, "kinetic_energy": "S 92%", "motion": "stretches Cd–S"}, {"frequency_cm-1": 271, "symmetry": "A1 (∥ c)", "relative_intensity": 4, "raman_active": true, "kinetic_energy": "S 95%", "motion": "stretches Cd–S"}, {"frequency_cm-1": 272, "symmetry": "A2", "relative_intensity": null, "raman_active": true, "kinetic_energy": "S 98%"}, {"frequency_cm-1": 273, "symmetry": "A1 (∥ c)", "relative_intensity": 0, "raman_active": true, "kinetic_energy": "S 98%"}, {"frequency_cm-1": 280, "symmetry": "B1 (∥ a)", "relative_intensity": 7, "raman_active": true, "kinetic_energy": "S 87%", "motion": "stretches Cd–S"}, {"frequency_cm-1": 283, "symmetry": "A1 (∥ c)", "relative_intensity": 15, "raman_active": true, "kinetic_energy": "S 88%"}, {"frequency_cm-1": 283, "symmetry": "B2 (∥ b)", "relative_intensity": 3, "raman_active": true, "kinetic_energy": "S 87%"}, {"frequency_cm-1": 285, "symmetry": "A2", "relative_intensity": null, "raman_active": true, "kinetic_energy": "S 87%", "motion": "stretches Cd–S"}, {"frequency_cm-1": 289, "symmetry": "A2", "relative_intensity": null, "raman_active": true, "kinetic_energy": "S 100%"}, {"frequency_cm-1": 315, "symmetry": "B2 (∥ b)", "relative_intensity": 19, "raman_active": true, "kinetic_energy": "Mg 75%, S 25%", "motion": "stretches Mg–S"}, {"frequency_cm-1": 316, "symmetry": "B1 (∥ a)", "relative_intensity": 22, "raman_active": true, "kinetic_energy": "Mg 70%, S 30%", "motion": "stretches Mg–S"}, {"frequency_cm-1": 324, "symmetry": "B2 (∥ b)", "relative_intensity": 34, "raman_active": true, "kinetic_energy": "Mg 64%, S 36%", "motion": "stretches Mg–S"}, {"frequency_cm-1": 324, "symmetry": "A1 (∥ c)", "relative_intensity": 31, "raman_active": true, "kinetic_energy": "Mg 63%, S 36%", "motion": "stretches Mg–S"}, {"frequency_cm-1": 327, "symmetry": "A2", "relative_intensity": null, "raman_active": true, "kinetic_energy": "Mg 65%, S 35%", "motion": "stretches Mg–S"}, {"frequency_cm-1": 330, "symmetry": "B2 (∥ b)", "relative_intensity": 0, "raman_active": true, "kinetic_energy": "Mg 61%, S 39%", "motion": "stretches Mg–S"}, {"frequency_cm-1": 331, "symmetry": "A1 (∥ c)", "relative_intensity": 1, "raman_active": true, "kinetic_energy": "Mg 56%, S 44%", "motion": "stretches Mg–S"}, {"frequency_cm-1": 331, "symmetry": "A2", "relative_intensity": null, "raman_active": true, "kinetic_energy": "Mg 59%, S 41%", "motion": "stretches Mg–S"}, {"frequency_cm-1": 332, "symmetry": "B1 (∥ a)", "relative_intensity": 40, "raman_active": true, "kinetic_energy": "Mg 55%, S 45%", "motion": "stretches Mg–S"}, {"frequency_cm-1": 335, "symmetry": "B1 (∥ a)", "relative_intensity": 21, "raman_active": true, "kinetic_energy": "Mg 63%, S 37%", "motion": "stretches Mg–S"}, {"frequency_cm-1": 335, "symmetry": "A1 (∥ c)", "relative_intensity": 12, "raman_active": true, "kinetic_energy": "Mg 55%, S 45%", "motion": "stretches Mg–S"}, {"frequency_cm-1": 336, "symmetry": "B2 (∥ b)", "relative_intensity": 29, "raman_active": true, "kinetic_energy": "Mg 59%, S 41%", "motion": "stretches Mg–S"}, {"frequency_cm-1": 337, "symmetry": "B1 (∥ a)", "relative_intensity": 65, "raman_active": true, "kinetic_energy": "Mg 54%, S 46%", "motion": "stretches Mg–S"}, {"frequency_cm-1": 338, "symmetry": "B1 (∥ a)", "relative_intensity": 16, "raman_active": true, "kinetic_energy": "Mg 58%, S 42%", "motion": "stretches Mg–S"}, {"frequency_cm-1": 339, "symmetry": "B2 (∥ b)", "relative_intensity": 66, "raman_active": true, "kinetic_energy": "Mg 55%, S 45%", "motion": "stretches Mg–S"}, {"frequency_cm-1": 340, "symmetry": "A2", "relative_intensity": null, "raman_active": true, "kinetic_energy": "Mg 57%, S 43%", "motion": "stretches Mg–S"}, {"frequency_cm-1": 342, "symmetry": "B2 (∥ b)", "relative_intensity": 10, "raman_active": true, "kinetic_energy": "Mg 54%, S 46%", "motion": "stretches Mg–S"}, {"frequency_cm-1": 343, "symmetry": "A2", "relative_intensity": null, "raman_active": true, "kinetic_energy": "Mg 55%, S 45%", "motion": "stretches Mg–S"}, {"frequency_cm-1": 344, "symmetry": "A1 (∥ c)", "relative_intensity": 0, "raman_active": true, "kinetic_energy": "Mg 51%, S 49%", "motion": "stretches Mg–S"}, {"frequency_cm-1": 345, "symmetry": "B1 (∥ a)", "relative_intensity": 7, "raman_active": true, "kinetic_energy": "Mg 51%, S 49%", "motion": "stretches Mg–S"}, {"frequency_cm-1": 347, "symmetry": "A1 (∥ c)", "relative_intensity": 100, "raman_active": true, "kinetic_energy": "S 51%, Mg 49%", "motion": "stretches Mg–S"}, {"frequency_cm-1": 348, "symmetry": "B2 (∥ b)", "relative_intensity": 12, "raman_active": true, "kinetic_energy": "Mg 52%, S 48%", "motion": "stretches Mg–S"}, {"frequency_cm-1": 375, "symmetry": "A2", "relative_intensity": null, "raman_active": true, "kinetic_energy": "Mg 54%, S 45%", "motion": "stretches Mg–S"}, {"frequency_cm-1": 384, "symmetry": "B1 (∥ a)", "relative_intensity": 0, "raman_active": true, "kinetic_energy": "Mg 57%, S 42%", "motion": "stretches Mg–S"}]}, "ground_state": {"method": "r²SCAN", "program": "dft", "energy_above_hull_meV_per_atom": 21, "magnetic_order": "none"}, "notes_on_the_results": {"notes": ["The Born charges, as means over directions and each element's atoms, are 1.92 for Mg, 2.07 for Cd and −1.97 for S."]}, "run_times": {"this_property": ["r²SCAN DFPT Γ-point phonons, permittivity and Born charges with their ground state (24 atoms, 25 k-points, further k-points of its own for the field's response): 98 s on 16 vCPUs (AMD EPYC)."]}}